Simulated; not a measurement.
{"material": "Re(0001) on CaF₂(110) (fluorite structure)", "family": "metal films on oxides and halides", "design": {"metal": "Re(0001)", "substrate": "CaF2(110)"}, "interface": "Re(0001) on CaF₂(110) (fluorite structure)", "metal_structure": "hcp", "model": "A clean film on a clean face, at 0 K. It is strained to a common cell with at least six of its atoms to a layer, and never to a smaller one or a multiple of that, even where the two lattices match, so it usually meets the face at many different sites. The work of adhesion is the work to part them, or twice the metal's surface energy if that is less. The contact angle follows from it by the Young–Dupré equation.", "method": "r²SCAN+rVV10 with PAW at 450 eV, in the DFT code. The learned potential PET-MAD searched for the face's reconstruction and the film's placing, and DFT relaxed the lowest that it found, with the ceramic's lower half held and the film's outer layers rigid. There is no dipole correction. Each material's crystal and surface energy, and an insulator's band edges, were calculated once beforehand, and aren't among this design's timed runs.", "check_against_measurements": {"summary": "The work of adhesion was compared with published wetting, mostly read at second hand (Harding 1970, Ogino 1973, Li 1992, Gladkikh 2015, and others). Nearly all is of liquid drops, whose works were divided by 0.78, the median ratio of the liquids' measured tensions to the calculated surface energies. On 46 pairs, changes were 0.73 J/m² off, against 0.84 for predicting none, but changes of substrate alone were no better than predicting none, and Fe, Co and Ni on silica came out about 1 J/m² too low. So the least change is supported only for a change of metal. A single contact angle, fitted to all pairs, does better, at 0.60. Pairs that reacted in the laboratory were left out, though some are allowed here, such as Ti on MgO. The angle was not scored, and the height and the barrier are unchecked. Three pairs that were found later, on Y₂O₃ and BaTiO₃, were missed by 0.4 to 0.6 J/m², and leave those figures nearly as they are. Only 16 of the listed crystals were compared, so the rest are unchecked, as are films of Sb, Bi and compounds.", "properties": {"work of adhesion": {"bar": "missed, with an error in a change of 0.73 J/m² where at most 0.45 was allowed, and 73% of signs right where 80% were needed", "least_change_taken_as_resolved": "0.8 J/m²"}}, "failed": {"a work of adhesion's change between two substrates": "an error in a change of 0.68 J/m², against a bar of 0.45 and 0.60 for predicting no change"}}, "work_of_adhesion_J_per_m2": 0.54, "work_to_part_J_per_m2": 0.54, "work_to_part_before_sides_relax_J_per_m2": 0.78, "work_to_part_by_PET_MAD_J_per_m2": 0.47, "given_back_as_sides_relax_J_per_m2": {"film": 0.07, "ceramic": 0.17}, "contact_angle_degrees": 146, "metal_surface_energy_J_per_m2": 3.21, "ceramic_surface_energy_mean_of_both_faces_J_per_m2": 0.86, "first_layer_above_highest_ceramic_atom_angstrom": 2.35, "first_layer_to_nearest_ceramic_atom": {"Re–F": {"least_angstrom": 2.25, "mean_angstrom": 3.15, "film_atoms": 16, "film_atoms_near_the_least": 3, "near_means_within_angstrom": 0.35}, "Re–Ca": {"least_angstrom": 3.1, "mean_angstrom": 3.6, "film_atoms": 16, "film_atoms_near_the_least": 7, "near_means_within_angstrom": 0.35}}, "in_the_top_angstrom_of_a_cell_of_the_bare_face": "2 F and 1 Ca", "area_angstrom2": 103.7, "film_principal_strains": [0.0042, -0.0161], "angle_as_laid_between_film_shortest_in_plane_bond_and_face_shortest_repeat_degrees": 29.5, "k_mesh": [5, 2, 1], "electron_barrier_with_HSE06_edges_eV": 3.99, "ceramic_HSE06_gap_on_its_mesh_eV": 9.53, "barrier_range_over_the_middle_atoms_eV": 0.64, "barrier_definition": "The bulk's HSE06 conduction edge, lined up on the electrostatic potential at the slab's middle atoms, less the slab's r²SCAN+rVV10 Fermi level. The range is the span of those atoms' line-ups. That span is between single sites of a thin, relaxed slab, and isn't the mean's error. In 173 test designs the innermost atoms alone moved the mean by at most about 0.25 eV.", "bulk_HSE06_and_r2SCAN_edges_seconds_on_16_CPUs": 4, "structure_relaxed_by_PET_MAD": {"cell_angstrom": [[0.0, 5.416, 0.0], [-19.149, 0.0, 0.0], [0.0, 0.0, 28.316]], "elements": ["F", "F", "F", "F", "F", "F", "F", "F", "F", "F", "Ca", "Ca", "Ca", "Ca", "Ca", "F", "F", "F", "F", "F", "F", "F", "F", "F", "F", "Ca", "Ca", "Ca", "Ca", "Ca", "F", "F", "F", "F", "F", "F", "F", "F", "F", "F", "Ca", "Ca", "Ca", "Ca", "Ca", "F", "F", "F", "F", "F", "F", "F", "F", "F", "F", "Ca", "Ca", "Ca", "Ca", "Ca", "F", "F", "F", "F", "F", "F", "F", "F", "F", "F", "Ca", "Ca", "Ca", "Ca", "Ca", "Re", "Re", "Re", "Re", "Re", "Re", "Re", "Re", "Re", "Re", "Re", "Re", "Re", "Re", "Re", "Re", "Re", "Re", "Re", "Re", "Re", "Re", "Re", "Re", "Re", "Re", "Re", "Re", "Re", "Re", "Re", "Re", "Re", "Re", "Re", "Re", "Re", "Re", "Re", "Re", "Re", "Re", "Re", "Re", "Re", "Re", "Re", "Re", "Re", "Re", "Re", "Re", "Re", "Re", "Re", "Re", "Re", "Re", "Re", "Re", "Re", "Re", "Re", "Re"], "positions_angstrom": [[-13.404, 4.127, 5.501], [-9.575, 4.127, 5.501], [-5.745, 4.127, 5.501], [-1.915, 4.127, 5.501], [-17.234, 4.127, 5.501], [-13.404, 1.294, 5.5], [-9.575, 1.294, 5.5], [-5.745, 1.294, 5.5], [-1.915, 1.294, 5.5], [-17.234, 1.294, 5.5], [-15.319, 0.002, 5.657], [-11.49, 0.002, 5.657], [-7.66, 0.002, 5.657], [-3.83, 0.002, 5.657], [-0.0, 0.002, 5.657], [-15.319, 1.362, 7.443], [-11.49, 1.362, 7.443], [-7.66, 1.362, 7.443], [-3.83, 1.362, 7.443], [-0.0, 1.362, 7.443], [-15.319, 4.058, 7.443], [-11.49, 4.058, 7.443], [-7.66, 4.058, 7.443], [-3.83, 4.058, 7.443], [-0.0, 4.058, 7.443], [-13.404, 2.71, 7.361], [-9.574, 2.71, 7.361], [-5.745, 2.71, 7.361], [-1.915, 2.71, 7.361], [-17.234, 2.71, 7.361], [-13.404, 4.062, 9.341], [-9.574, 4.062, 9.341], [-5.745, 4.062, 9.341], [-1.915, 4.062, 9.341], [-17.234, 4.062, 9.341], [-13.404, 1.354, 9.341], [-9.574, 1.354, 9.341], [-5.745, 1.354, 9.341], [-1.915, 1.354, 9.341], [-17.234, 1.354, 9.341], [-15.319, 0.0, 9.342], [-11.489, 0.0, 9.342], [-7.66, 0.0, 9.342], [-3.83, 0.0, 9.342], [0.0, 0.0, 9.342], [-15.193, 1.294, 11.372], [-11.615, 1.293, 11.372], [-7.662, 1.393, 11.238], [-3.829, 1.375, 11.25], [0.003, 1.395, 11.239], [-15.328, 4.019, 11.239], [-11.476, 4.019, 11.24], [-7.546, 4.105, 11.35], [-3.834, 4.101, 11.531], [-0.116, 4.108, 11.35], [-13.403, 2.731, 11.191], [-9.583, 2.696, 11.308], [-5.751, 2.689, 11.218], [-1.909, 2.691, 11.22], [-17.225, 2.697, 11.308], [-13.4, 3.864, 13.182], [-9.522, 4.057, 13.18], [-5.87, 4.402, 13.919], [-1.803, 4.414, 13.901], [-17.28, 4.066, 13.17], [-13.398, 0.939, 13.923], [-9.64, 1.292, 13.167], [-5.77, 1.511, 13.184], [-1.891, 1.518, 13.183], [-17.167, 1.298, 13.17], [-15.342, -0.148, 13.137], [-11.461, -0.149, 13.138], [-7.727, 0.111, 13.128], [-3.828, 0.231, 13.232], [0.072, 0.111, 13.128], [-32.573, 8.782, 16.172], [-32.571, 6.066, 16.04], [-30.164, 7.388, 16.199], [-27.794, 8.715, 16.168], [-30.142, 4.652, 16.238], [-27.819, 6.031, 16.204], [-25.4, 7.319, 16.174], [-22.998, 8.666, 16.218], [-25.358, 4.617, 16.045], [-22.988, 6.016, 16.281], [-20.595, 7.326, 16.175], [-18.208, 8.73, 16.179], [-20.631, 4.618, 16.035], [-18.171, 6.031, 16.21], [-34.987, 7.401, 16.194], [-34.995, 4.653, 16.236], [-33.366, 7.362, 18.264], [-33.365, 4.676, 18.31], [-31.013, 6.023, 18.298], [-28.593, 7.374, 18.333], [-30.996, 8.723, 18.338], [-28.585, 4.655, 18.352], [-26.187, 5.994, 18.3], [-23.813, 7.361, 18.357], [-26.19, 8.723, 18.265], [-23.839, 4.638, 18.322], [-21.385, 5.99, 18.319], [-19.021, 7.371, 18.324], [-21.396, 8.724, 18.278], [-19.034, 4.656, 18.298], [-35.774, 6.024, 18.356], [-35.781, 8.719, 18.344], [-32.573, 8.715, 20.591], [-32.573, 6.007, 20.591], [-30.179, 7.361, 20.591], [-27.786, 8.715, 20.591], [-30.179, 4.653, 20.591], [-27.786, 6.007, 20.591], [-25.392, 7.361, 20.591], [-22.998, 8.715, 20.591], [-25.392, 4.653, 20.591], [-22.998, 6.007, 20.591], [-20.605, 7.361, 20.591], [-18.211, 8.715, 20.591], [-20.605, 4.653, 20.591], [-18.211, 6.007, 20.591], [-34.967, 7.361, 20.591], [-34.967, 4.653, 20.591], [-33.371, 7.361, 22.816], [-33.371, 4.653, 22.816], [-30.977, 6.007, 22.816], [-28.584, 7.361, 22.816], [-30.977, 8.715, 22.816], [-28.584, 4.653, 22.816], [-26.19, 6.007, 22.816], [-23.796, 7.361, 22.816], [-26.19, 8.715, 22.816], [-23.796, 4.653, 22.816], [-21.403, 6.007, 22.816], [-19.009, 7.361, 22.816], [-21.403, 8.715, 22.816], [-19.009, 4.653, 22.816], [-35.764, 6.007, 22.816], [-35.764, 8.715, 22.816]]}, "structure_relaxed_by_DFT": {"cell_angstrom": [[0.0, 5.416, 0.0], [-19.149, 0.0, 0.0], [0.0, 0.0, 28.316]], "elements": ["F", "F", "F", "F", "F", "F", "F", "F", "F", "F", "Ca", "Ca", "Ca", "Ca", "Ca", "F", "F", "F", "F", "F", "F", "F", "F", "F", "F", "Ca", "Ca", "Ca", "Ca", "Ca", "F", "F", "F", "F", "F", "F", "F", "F", "F", "F", "Ca", "Ca", "Ca", "Ca", "Ca", "F", "F", "F", "F", "F", "F", "F", "F", "F", "F", "Ca", "Ca", "Ca", "Ca", "Ca", "F", "F", "F", "F", "F", "F", "F", "F", "F", "F", "Ca", "Ca", "Ca", "Ca", "Ca", "Re", "Re", "Re", "Re", "Re", "Re", "Re", "Re", "Re", "Re", "Re", "Re", "Re", "Re", "Re", "Re", "Re", "Re", "Re", "Re", "Re", "Re", "Re", "Re", "Re", "Re", "Re", "Re", "Re", "Re", "Re", "Re", "Re", "Re", "Re", "Re", "Re", "Re", "Re", "Re", "Re", "Re", "Re", "Re", "Re", "Re", "Re", "Re", "Re", "Re", "Re", "Re", "Re", "Re", "Re", "Re", "Re", "Re", "Re", "Re", "Re", "Re", "Re", "Re"], "positions_angstrom": [[-13.404, 4.127, 5.501], [-9.575, 4.127, 5.501], [-5.745, 4.127, 5.501], [-1.915, 4.127, 5.501], [-17.234, 4.127, 5.501], [-13.404, 1.294, 5.5], [-9.575, 1.294, 5.5], [-5.745, 1.294, 5.5], [-1.915, 1.294, 5.5], [-17.234, 1.294, 5.5], [-15.319, 0.002, 5.657], [-11.49, 0.002, 5.657], [-7.66, 0.002, 5.657], [-3.83, 0.002, 5.657], [-0.0, 0.002, 5.657], [-15.319, 1.362, 7.443], [-11.49, 1.362, 7.443], [-7.66, 1.362, 7.443], [-3.83, 1.362, 7.443], [-0.0, 1.362, 7.443], [-15.319, 4.058, 7.443], [-11.49, 4.058, 7.443], [-7.66, 4.058, 7.443], [-3.83, 4.058, 7.443], [-0.0, 4.058, 7.443], [-13.404, 2.71, 7.361], [-9.574, 2.71, 7.361], [-5.745, 2.71, 7.361], [-1.915, 2.71, 7.361], [-17.234, 2.71, 7.361], [-13.404, 4.062, 9.341], [-9.574, 4.062, 9.341], [-5.745, 4.062, 9.341], [-1.915, 4.062, 9.341], [-17.234, 4.062, 9.341], [-13.404, 1.354, 9.341], [-9.574, 1.354, 9.341], [-5.745, 1.354, 9.341], [-1.915, 1.354, 9.341], [-17.234, 1.354, 9.341], [-15.319, 0.0, 9.342], [-11.489, 0.0, 9.342], [-7.66, 0.0, 9.342], [-3.83, 0.0, 9.342], [0.0, 0.0, 9.342], [-15.197, 1.307, 11.322], [-11.615, 1.304, 11.324], [-7.67, 1.394, 11.204], [-3.831, 1.376, 11.212], [-0.002, 1.399, 11.206], [-15.333, 4.024, 11.204], [-11.481, 4.021, 11.202], [-7.548, 4.1, 11.303], [-3.836, 4.095, 11.459], [-0.12, 4.107, 11.308], [-13.407, 2.728, 11.212], [-9.588, 2.694, 11.307], [-5.752, 2.695, 11.242], [-1.916, 2.698, 11.245], [-17.23, 2.702, 11.307], [-13.411, 3.934, 13.097], [-9.534, 4.081, 13.098], [-5.862, 4.349, 13.802], [-1.83, 4.366, 13.802], [-17.284, 4.096, 13.101], [-13.407, 0.991, 13.825], [-9.642, 1.28, 13.102], [-5.768, 1.432, 13.087], [-1.911, 1.452, 13.104], [-17.177, 1.293, 13.087], [-15.345, -0.116, 13.107], [-11.476, -0.127, 13.108], [-7.721, 0.089, 13.096], [-3.841, 0.18, 13.196], [0.047, 0.102, 13.102], [-32.564, 8.758, 16.16], [-32.561, 6.049, 16.043], [-30.151, 7.379, 16.199], [-27.774, 8.712, 16.176], [-30.144, 4.653, 16.235], [-27.8, 6.016, 16.205], [-25.382, 7.325, 16.165], [-22.978, 8.676, 16.221], [-25.345, 4.619, 16.049], [-22.982, 6.008, 16.265], [-20.593, 7.325, 16.166], [-18.198, 8.708, 16.177], [-20.628, 4.62, 16.055], [-18.181, 6.007, 16.213], [-34.964, 7.377, 16.198], [-34.978, 4.647, 16.229], [-33.358, 7.354, 18.244], [-33.353, 4.664, 18.26], [-30.989, 6.013, 18.261], [-28.58, 7.364, 18.301], [-30.98, 8.714, 18.291], [-28.571, 4.651, 18.304], [-26.177, 5.994, 18.251], [-23.799, 7.356, 18.312], [-26.182, 8.718, 18.241], [-23.816, 4.638, 18.283], [-21.377, 5.986, 18.284], [-19.01, 7.36, 18.276], [-21.387, 8.715, 18.262], [-19.016, 4.646, 18.25], [-35.758, 6.01, 18.31], [-35.768, 8.712, 18.307], [-32.556, 8.712, 20.58], [-32.556, 6.004, 20.58], [-30.162, 7.358, 20.58], [-27.768, 8.712, 20.58], [-30.162, 4.65, 20.58], [-27.768, 6.004, 20.58], [-25.375, 7.358, 20.58], [-22.981, 8.712, 20.58], [-25.375, 4.65, 20.58], [-22.981, 6.004, 20.58], [-20.588, 7.358, 20.58], [-18.194, 8.712, 20.58], [-20.588, 4.65, 20.58], [-18.194, 6.004, 20.58], [-34.949, 7.358, 20.58], [-34.949, 4.65, 20.58], [-33.354, 7.358, 22.805], [-33.354, 4.65, 22.805], [-30.96, 6.004, 22.805], [-28.566, 7.358, 22.805], [-30.96, 8.712, 22.805], [-28.566, 4.65, 22.805], [-26.173, 6.004, 22.805], [-23.779, 7.358, 22.805], [-26.173, 8.712, 22.805], [-23.779, 4.65, 22.805], [-21.386, 6.004, 22.805], [-18.992, 7.358, 22.805], [-21.386, 8.712, 22.805], [-18.992, 4.65, 22.805], [-35.747, 6.004, 22.805], [-35.747, 8.712, 22.805]]}, "notes_on_the_results": {"warnings": ["The ceramic's top, from which the height is taken, is at its highest F, and 0.64 Å above the bare face's. Of the atoms in its outer 1 Å, 3 of 10 F have risen by 0.62 to 0.65 Å and 1 of 5 Ca has risen by 0.17 Å. The rest have kept their heights within 0.1 Å."]}, "run_times": ["search of a film's placings with PET-MAD (139 atoms): 113 s on 16 vCPUs (Intel Xeon).", "r²SCAN+rVV10 relaxation of a slab, 5 runs (64 to 139 atoms): 33 to 1,023 s each on 16 vCPUs (AMD EPYC, Intel Xeon).", "r²SCAN+rVV10 levels of a slab (139 atoms): 138 s on 16 vCPUs (AMD EPYC)."]}